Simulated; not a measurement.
{"formula": "Fr2LiAsO4", "space_group": "Cmc2_1", "property": "electric field gradients and quadrupole couplings", "method": {"name": "r²SCAN", "program": "dft", "known_error": "In our tests on 74 crystals, 83 quadrupole couplings of various elements lay typically 10% from the measured ones, and within 25% four times in five, though small ones can be far off."}, "notes": ["The gradients are for atoms at rest. Vzz is the tensor's principal value of largest size. A coupling is the size of eQVzz/h, for the isotope's tabulated quadrupole moment Q (Stone, IAEA, INDC(NDS)-0833, 2021). A site's number counts its element's sites in the structure's order.", "We haven't compared a gradient at Fr1 and Fr2 with measurement, so the known error doesn't cover it.", "The values leave out spin–orbit coupling.", "The remaining notes are on the crystal's structure and ground state.", "Nearly all the compounds of Fr from which the hull is built are copies of like elements' compounds, so a missing competing phase is likelier than usual.", "The gap in r²SCAN is typically 20 to 30% too narrow, by our tests."], "structure": {"cell": {"a": 6.059, "b": 12.599, "c": 8.321}, "sites": [["Fr", "4a", 0, 0.071, 0], ["Fr", "4a", 0, 0.396, 0.1445], ["Li", "4a", 0, 0.2082, 0.4149], ["As", "4a", 0, 0.2975, 0.7008], ["O", "4a", 0, 0.1659, 0.6522], ["O", "4a", 0, 0.3591, 0.5188], ["O", "8b", 0.2297, 0.3303, 0.806]], "relaxed_in": "r²SCAN", "starting_structure": "a guess, made by putting other elements into another crystal's structure, with its cell estimated from like compounds, by learned potentials and a fit to DFT's volumes"}, "values": {"sites": {"Fr1": {"Vzz_1e21_V_per_m2": 14.1, "asymmetry": 0.41}, "Fr2": {"Vzz_1e21_V_per_m2": 16.3, "asymmetry": 0.04}, "Li": {"Vzz_1e21_V_per_m2": 0.151, "asymmetry": 0.63, "isotope": "7Li", "quadrupole_coupling_size_MHz": 0.146, "highest_NQR_line_MHz": 0.078}, "As": {"Vzz_1e21_V_per_m2": 1.49, "asymmetry": 0.41, "Vzz_axis": "at 82° to its shortest bond (to O)", "isotope": "75As", "quadrupole_coupling_size_MHz": 11.2, "highest_NQR_line_MHz": 5.75}, "O1": {"Vzz_1e21_V_per_m2": 12.3, "asymmetry": 0.06, "isotope": "17O", "quadrupole_coupling_size_MHz": 7.61, "highest_NQR_line_MHz": 2.28}, "O2": {"Vzz_1e21_V_per_m2": 12.0, "asymmetry": 0.07, "isotope": "17O", "quadrupole_coupling_size_MHz": 7.46, "highest_NQR_line_MHz": 2.23}, "O3": {"Vzz_1e21_V_per_m2": 12.2, "asymmetry": 0.08, "isotope": "17O", "quadrupole_coupling_size_MHz": 7.57, "highest_NQR_line_MHz": 2.27}}}, "ground_state": {"method": "r²SCAN", "program": "dft", "energy_above_hull_meV_per_atom": 0, "magnetic_order": "none"}, "notes_on_the_results": {"notes": ["By Löwdin's projections, As's p orbital along the axis of Vzz holds 0.70 electrons, and the two across it 0.70 each on average. These counts move charge from anions to cations, so they compare only between sites with like neighbours, and to about 0.03 electron. In our tests an imbalance of under 0.2 electron followed the gradient poorly."]}, "run_times": {"this_property": ["r²SCAN single point with electric field gradients (16 atoms, 144 k-points): 77 s on 4 vCPUs (Intel Xeon).", "r²SCAN single point (16 atoms, 144 k-points): 1.8 min on 4 vCPUs (Intel Xeon).", "Together these used 12 vCPU-minutes."]}}